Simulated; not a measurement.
{"formula": "SrTeS3", "space_group": "Pna2_1", "property": "phonon spectrum", "method": {"name": "harmonic phonons by finite displacements in r²SCAN+rVV10", "program": "The DFT code for the forces and phonopy 4.13 for the dynamical matrices, with our own scripts for the force constants, their interpolation and the sums", "known_error": "In our tests of r²SCAN on insulators without moments, the highest optical frequency at Γ, without any longitudinal shift, was typically 1.3% from the measured one (91 crystals) and the entropy at 298 K 1.2% (62), with nine in ten within about 6 and 4%, but one soft polar mode was 30% too low. Those tests had phonopy's usual interpolation, and not this one, which hasn't been tested against measurement. It's least sure for the softest sound waves, which it can make too stiff or too soft, and so for the displacements, above all in layers, chains or molecules."}, "notes": ["The force constants are from frozen waves at 8 distinct wavevectors, on a superlattice that is at least 13 Å across.", "The LO–TO splitting is from Born charges and ε∞ found by perturbation theory with r²SCAN.", "The optical frequencies at Γ are without the shift of the longitudinal modes.", "The sums over the modes are given whether or not the crystal survives to each temperature, and leave out anharmonicity and thermal expansion.", "An instability between the calculated wavevectors could be missed, as could a weak one to a uniform strain.", "The Debye temperature is that of a Debye spectrum with the same mean frequency, and can lie far from the usual one, which rests on the sound waves.", "Wavevectors q are in the reciprocal axes of the conventional cell.", "The values leave out spin–orbit coupling.", "The remaining notes are on the crystal's structure and ground state.", "The gap in r²SCAN+rVV10 is typically 20 to 30% too narrow, by our tests."], "caution": "The crystal's structure or ground state is in some doubt; see the notes after the results.", "structure": {"cell": {"a": 7.684, "b": 6.912, "c": 10.045}, "sites": [["Sr", "4a", 0.1056, 0.0414, 0], ["Te", "4a", 0.04, 0.5381, 0.214], ["S", "4a", 0.0368, 0.3576, 0.4965], ["S", "4a", 0.1714, 0.8205, 0.3036], ["S", "4a", 0.2058, 0.8431, 0.6833]], "relaxed_in": "r²SCAN+rVV10", "starting_structure": "a calculated one from the Alexandria database"}, "values": {"has_imaginary_modes": false, "highest_frequency_cm-1": 372, "optical_frequencies_at_gamma_cm-1": [31, 51, 59, 61, 64, 66, 67, 69, 72, 75, 85, 89, 90, 93, 96, 99, 101, 107, 113, 115, 116, 119, 120, 124, 128, 130, 134, 141, 149, 154, 157, 157, 158, 159, 166, 168, 170, 192, 196, 217, 217, 225, 227, 231, 235, 301, 306, 306, 311, 314, 324, 338, 344, 346, 361, 367, 369], "highest_longitudinal_frequency_at_gamma_cm-1": 372, "frequencies_at_zone_boundary_cm-1": {"q = (0, 0, 1/2)": [24, 24, 29, 29, 55, 55, 61, 61, 67, 67, 68, 68, 81, 81, 93, 93, 97, 97, 97, 97, 111, 111, 113, 113, 121, 121, 126, 126, 132, 132, 147, 147, 157, 157, 158, 158, 167, 167, 168, 168, 196, 196, 217, 217, 226, 226, 233, 233, 303, 303, 314, 314, 334, 334, 342, 342, 364, 364, 366, 366], "q = (0, 1/2, 0)": [29, 29, 44, 44, 46, 46, 57, 57, 64, 64, 71, 71, 77, 77, 84, 84, 97, 97, 101, 101, 107, 107, 114, 114, 123, 123, 126, 126, 136, 136, 148, 148, 152, 152, 162, 162, 163, 163, 166, 166, 200, 200, 216, 216, 227, 227, 237, 237, 309, 309, 320, 320, 332, 332, 340, 340, 356, 356, 370, 370], "q = (1/2, 1/2, 1/2)": [33, 33, 45, 45, 47, 47, 51, 51, 63, 63, 64, 64, 76, 76, 77, 77, 96, 96, 102, 102, 106, 106, 110, 110, 131, 131, 133, 133, 143, 143, 143, 143, 155, 155, 160, 160, 164, 164, 165, 165, 208, 208, 209, 209, 230, 230, 230, 230, 306, 306, 309, 309, 337, 337, 338, 338, 364, 364, 365, 365], "q = (0, 1/2, 1/2)": [33, 33, 42, 42, 46, 46, 57, 57, 59, 59, 70, 70, 88, 88, 91, 91, 97, 97, 100, 100, 109, 109, 109, 109, 120, 120, 125, 125, 134, 134, 148, 148, 151, 151, 155, 155, 163, 163, 173, 173, 200, 200, 215, 215, 227, 227, 235, 235, 317, 317, 319, 319, 334, 334, 339, 339, 358, 358, 367, 367], "q = (1/2, 0, 0)": [37, 37, 48, 48, 50, 50, 58, 58, 65, 65, 74, 74, 77, 77, 81, 81, 92, 92, 95, 95, 105, 105, 112, 112, 121, 121, 124, 124, 141, 141, 151, 151, 156, 156, 158, 158, 159, 159, 170, 170, 207, 207, 210, 210, 232, 232, 235, 235, 309, 309, 316, 316, 329, 329, 347, 347, 358, 358, 367, 367], "q = (1/2, 0, 1/2)": [37, 37, 37, 37, 56, 56, 56, 56, 68, 68, 68, 68, 86, 86, 86, 86, 100, 100, 100, 100, 104, 104, 104, 104, 121, 121, 121, 121, 143, 143, 143, 143, 156, 156, 156, 156, 166, 166, 166, 166, 208, 208, 208, 208, 232, 232, 232, 232, 317, 317, 317, 317, 340, 340, 340, 340, 362, 362, 362, 362], "q = (1/2, 1/2, 0)": [40, 40, 41, 41, 50, 50, 54, 54, 64, 64, 64, 64, 71, 71, 79, 79, 83, 83, 95, 95, 110, 110, 112, 112, 136, 136, 137, 137, 144, 144, 145, 145, 157, 157, 157, 157, 161, 161, 167, 167, 207, 207, 211, 211, 227, 227, 234, 234, 306, 306, 308, 308, 314, 314, 349, 349, 359, 359, 369, 369]}, "dispersion_cm-1": {"(ζ, 0, 0)": {"ζ = 0": [0, 0, 0, 31, 51, 59, 61, 65, 66, 67, 69, 73, 75, 85, 89, 90, 93, 96, 99, 101, 107, 113, 116, 118, 119, 120, 123, 128, 130, 134, 141, 149, 154, 157, 157, 159, 166, 166, 168, 173, 192, 199, 217, 217, 227, 231, 235, 242, 301, 306, 306, 311, 324, 339, 343, 346, 356, 361, 367, 369], "ζ = 1/4*": [20, 25, 37, 41, 52, 56, 59, 61, 63, 68, 70, 71, 73, 81, 85, 87, 93, 95, 98, 103, 107, 110, 111, 112, 121, 122, 122, 128, 135, 140, 144, 148, 156, 157, 157, 158, 163, 164, 168, 172, 197, 202, 214, 216, 229, 231, 235, 240, 306, 308, 308, 317, 322, 338, 342, 347, 356, 360, 367, 368], "ζ = 1/2": [37, 37, 48, 48, 50, 50, 58, 58, 65, 65, 74, 74, 77, 77, 81, 81, 92, 92, 95, 95, 105, 105, 112, 112, 121, 121, 124, 124, 141, 141, 151, 151, 156, 156, 158, 158, 159, 159, 170, 170, 207, 207, 210, 210, 232, 232, 235, 235, 309, 309, 316, 316, 329, 329, 347, 347, 358, 358, 367, 367]}, "(0, ζ, 0)": {"ζ = 0": [0, 0, 0, 31, 51, 59, 61, 65, 66, 69, 69, 72, 75, 85, 89, 90, 95, 96, 101, 103, 107, 113, 115, 116, 119, 122, 123, 128, 131, 134, 144, 149, 154, 157, 158, 158, 159, 168, 170, 170, 192, 196, 217, 218, 225, 227, 235, 235, 306, 306, 311, 314, 324, 339, 341, 344, 347, 361, 369, 372], "ζ = 1/4*": [18, 27, 38, 40, 49, 52, 55, 56, 60, 62, 75, 76, 77, 81, 84, 91, 91, 99, 101, 102, 107, 109, 113, 121, 121, 122, 124, 130, 131, 131, 147, 148, 154, 157, 157, 160, 162, 164, 168, 169, 195, 199, 216, 217, 226, 227, 236, 236, 307, 308, 314, 321, 323, 336, 341, 342, 350, 360, 369, 372], "ζ = 1/2": [29, 29, 44, 44, 46, 46, 57, 57, 64, 64, 71, 71, 77, 77, 84, 84, 97, 97, 101, 101, 107, 107, 114, 114, 123, 123, 126, 126, 136, 136, 148, 148, 152, 152, 162, 162, 163, 163, 166, 166, 200, 200, 216, 216, 227, 227, 237, 237, 309, 309, 320, 320, 332, 332, 340, 340, 356, 356, 370, 370]}, "(0, 0, ζ)": {"ζ = 0": [0, 0, 0, 31, 52, 59, 61, 65, 66, 67, 69, 72, 75, 88, 89, 93, 96, 97, 99, 101, 107, 113, 115, 116, 119, 120, 123, 128, 130, 141, 143, 149, 157, 157, 158, 159, 165, 166, 168, 170, 195, 196, 217, 217, 225, 228, 231, 235, 301, 306, 311, 314, 315, 338, 344, 346, 361, 363, 367, 369], "ζ = 1/4*": [13, 15, 31, 32, 44, 59, 61, 61, 68, 68, 70, 73, 75, 88, 89, 93, 94, 99, 99, 99, 107, 111, 114, 118, 118, 122, 123, 129, 129, 138, 144, 149, 157, 157, 157, 158, 166, 166, 168, 170, 196, 196, 217, 217, 226, 227, 231, 234, 301, 306, 314, 314, 319, 340, 343, 343, 362, 363, 367, 368], "ζ = 1/2": [24, 24, 29, 29, 55, 55, 61, 61, 67, 67, 68, 68, 81, 81, 93, 93, 97, 97, 97, 97, 111, 111, 113, 113, 121, 121, 126, 126, 132, 132, 147, 147, 157, 157, 158, 158, 167, 167, 168, 168, 196, 196, 217, 217, 226, 226, 233, 233, 303, 303, 314, 314, 334, 334, 342, 342, 364, 364, 366, 366]}}, "density_of_states": {"bin_width_cm-1": 20, "percent_of_modes": [0, 4, 9, 9, 9, 8, 9, 11, 7, 1, 5, 7, 0, 0, 0, 7, 4, 5, 4]}, "mean_frequency_cm-1": 166, "mean_frequency_by_element_cm-1": {"Sr": 96, "Te": 132, "S": 200}, "debye_temperature_of_the_mean_frequency_K": 318, "widest_gap_cm-1": 59, "branch_groups": [{"branches": 40, "range_cm-1": [0, 173], "kinetic_energy_percent": {"S": 47, "Sr": 28, "Te": 24}}, {"branches": 4, "range_cm-1": [192, 218], "kinetic_energy_percent": {"S": 89}}, {"branches": 4, "range_cm-1": [225, 242], "kinetic_energy_percent": {"S": 89}}, {"branches": 12, "range_cm-1": [301, 372], "kinetic_energy_percent": {"S": 83, "Te": 17}}], "zero_point_energy_meV_per_atom": 30.8, "vibrational_free_energy_meV_per_atom": {"50 K": 30, "100 K": 25, "200 K": 3, "298 K": -30, "600 K": -174, "1000 K": -423}, "vibrational_entropy_J_per_K_mol_atoms": {"50 K": 5.6, "100 K": 14.2, "200 K": 27.5, "298 K": 36.5, "600 K": 53.3, "1000 K": 65.9}, "isochoric_heat_capacity_J_per_K_mol_atoms": {"50 K": 8.9, "100 K": 16.1, "200 K": 21.6, "298 K": 23.3, "600 K": 24.5, "1000 K": 24.8}, "isochoric_specific_heat_at_298_K_J_per_g_K": 0.374, "mean_on_site_force_constant_N_per_m": {"Sr": 59, "Te": 206, "S": 94}, "rms_displacement_along_one_axis_at_298_K_Å": {"Sr": 0.141, "Te": 0.113, "S": 0.14}, "rms_displacement_along_one_axis_at_0_K_Å": {"Sr": 0.051, "Te": 0.04, "S": 0.061}, "rms_displacement_by_axis_at_298_K_Å": {"Sr": {"a": 0.119, "b": 0.144, "c": 0.159}, "Te": {"a": 0.108, "b": 0.115, "c": 0.117}, "S": {"a": 0.136, "b": 0.143, "c": 0.142}}}, "ground_state": {"method": "r²SCAN+rVV10", "program": "dft", "energy_above_hull_meV_per_atom": 25, "magnetic_order": "none"}, "notes_on_the_results": {"notes": ["For the interpolation, each force constant, apart from the dipoles' part, which is summed by Ewald's method, is shared among its pair's periodic images, with weights that fall as the seventh power of their distance, and the shares are then adjusted to meet Born and Huang's conditions of rotational invariance and zero stress. That leaves the modes at the superlattice's own wavevectors as they were calculated.", "The zone's boundary is listed only where a wave doubles the cell. The softest mode there has 37% of its kinetic energy on Te, 32% on Sr and 31% on S, and moves the atoms mostly along b.", "The dispersion's lines are in the reciprocal axes of the conventional cell, and run from Γ up to the wave that doubles the primitive cell. A point with * is interpolated, which is least sure for the lowest branches, and can make a real mode imaginary, or an imaginary one real. At ζ = 0 the longitudinal modes have their shift for that direction.", "The remaining notes are on the crystal's structure and ground state.", "The crystal lies 25 meV per atom above another structure of this formula, one built by analogy with a form of SrSnS₃, in space group P2_12_12_1."]}, "run_times": {"this_property": ["r²SCAN+rVV10 single point, 136 runs: from 10 s (20 atoms, 64 k-points) to 1.7 min (40 atoms, 32 k-points) on 16 vCPUs, summing to 71 min.", "r²SCAN DFPT permittivity and Born charges with their ground state (20 atoms, 36 k-points, 100-point k-mesh for the density and further k-points of its own for the field's response): 2.1 min on 16 vCPUs (AMD EPYC).", "phonopy, phonon spectrum and thermal properties from given force constants (20 atoms): 6 s on 4 vCPUs (Intel Xeon).", "phonopy, phonon spectrum and thermal properties from given force constants (20 atoms): 22 s on 1 vCPU (Intel Xeon).", "phonopy, phonon density of states from given force constants (20 atoms): 3 s on 1 vCPU (Intel Xeon).", "phonopy, phonon dispersion from given force constants (20 atoms): 1 s on 1 vCPU (Intel Xeon).", "Together these used 19 vCPU-hours."]}}